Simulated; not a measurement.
{"step": "HF* → F* + H*", "face": "η₂-CuAl(001)", "about": "Part of a network of reactions for the thermal atomic layer deposition of CuAl on itself. The slab was cut from the crystal at rev-vdW-DF2's lattice (a = 12.064, b = 4.085, c = 6.914 Å), and is 11.3 Å thick, with its lowest 70% of atoms held and Al and Cu outermost. That cell is monoclinic, with β = 124.9°. In rev-vdW-DF2 it had the lowest surface energy of 43 endings of 6 low-index faces that aren't polar, each in its smallest cell, at chemical potentials midway between those of the film's equilibria with its two neighbouring solids. In rev-vdW-DF2's tests of this slab with Cl, CO and an adatom, a finer k-mesh than the energies' moved an energy of adsorption by up to 0.02 eV (1.6%), a wider cell (where the site was the same) by 0.01 eV (1.1%), and more held layers by 0.05 eV (3.6%), where the percentages are of those energies' mean size. The film is taken to be this form of the crystal, though it may grow in another, or be amorphous.", "method": "Plane-wave PAW DFT in our DFT code. rev-vdW-DF2 made the structures and vibrations, from starts that learned potentials proposed, and r²SCAN+rVV10, optB88-vdW and RPBE are single points on those structures. optB88-vdW is close kin to rev-vdW-DF2, so their agreement shows little, and RPBE has no dispersion, so it binds large fragments too weakly. A star marks what is adsorbed. Each fragment is alone in its cell on a clean face, where a film that grows is crowded and rough. Energies are electronic, with no zero-point energy unless they say so. The slab is Al60Cu55, with its lowest 80 atoms held, in a cell of 1.23 nm² by 27.5 Å, with a dipole correction. Its k-mesh is 2×2 shifted for structures and 3×3 shifted for energies, which are extrapolated from a Gaussian smearing of 0.2 eV. Each energy had a search for lower electronic states. rev-vdW-DF2's also tested for a magnet, and the other methods have spin only where it found one. Wavenumbers are with the slab held still, so by the reduced mass the stretch of a bond to one of its atoms is too low, by up to about half where that atom is much the lighter. Reactants and products are each at their lowest found, and apart, from runs that aren't among those timed here. Free molecules and solids were relaxed in rev-vdW-DF2 too, in cells and meshes of their own, and each method has one cutoff for them and the slab. Atoms count as bonded within 1.22 times the sum of their covalent radii plus 0.1 Å, and hollows of different stacking aren't told apart.", "search": "The learned potential PET-MAD began 18 scans and 40 guesses with the bonds half made, and refined the lowest, which it also tried at 24 other places. Another learned potential climbed from 32 copies of the lowest tops. DFT tried 2 of the lowest paths, and a lower one may exist. Moves between sites and conformers are taken to be faster than the step. One calculator jumped between all these structures, which is the likely cause of any warning on its trajectory's energy.", "known_errors": ["Against 15 barriers of small molecules on Ru, Rh, Ir and NiAl, derived from measurements (three are those of functionals that match molecular beams, one of them RPBE), the mean absolute error was 0.41 eV (46% of the mean size) in rev-vdW-DF2, 0.50 (55%) in r²SCAN+rVV10, 0.35 (39%) in optB88-vdW and 0.16 (18%) in RPBE. On average rev-vdW-DF2 put the 7 from the gas 0.56 eV (77%) too low, the 5 splittings on the surface 0.29 eV (31%) too low and the 3 recombinations 0.28 eV (22%) too high. In rev-vdW-DF2, 29 differences between them of over 0.2 eV (0.87 on average) were 58% off, and 86% had the right sign. So rev-vdW-DF2 missed our pass mark (0.2 eV and 25%, with differences under 50% off and 85% right in sign). RPBE met it. Trends between faces are barely tested. No measured case had a halogen, a precursor or a large ligand, or was on Mo or a silicide.", "A random 162 steps were searched again on PET-MAD alone, about three times as hard and from another seed. In rev-vdW-DF2 its top was over 0.1 eV lower (about 14% of a typical barrier) in 24, and that much higher in 11. Only 10 of the lower ones were converged saddles that lead to the products, and those were at most 0.5 eV lower.", "As a test of the program alone, VASP made r²SCAN+rVV10 single points on the same structures for 1099 steps of smaller fragments without spin. Its barriers differed from our DFT code's by a mean 0.004 eV (0.6% of their mean size), and by at most 0.03."], "outcome": "The top is a saddle that was converged on DFT's forces, with a negative curvature along its mode. DFT relaxations from its two sides gave the structures before and after it. Those could stop at 0.05 eV/Å, so either may be a shelf and no true minimum.", "top_above_the_reactants_eV": {"rev-vdW-DF2": 0.07, "r²SCAN+rVV10": 0.07, "optB88-vdW": 0.06, "RPBE": 0.13, "range": "0.07 eV, of values near zero (0.01 eV without RPBE)"}, "top_above_the_free_molecule_eV": {"rev-vdW-DF2": -0.35, "r²SCAN+rVV10": -0.44, "optB88-vdW": -0.35, "RPBE": -0.03, "range": "0.41 eV, 140% of their mean size (0.09 eV without RPBE)", "signs": "too near zero to tell"}, "reaction_energy_eV": {"rev-vdW-DF2": -1.7, "r²SCAN+rVV10": -1.68, "optB88-vdW": -1.9, "RPBE": -1.69, "range": "0.22 eV, 13% of their mean size (0.22 eV without RPBE)", "signs": "agree"}, "rates": {"about": "By transition-state theory, at kT/h over the highest in free energy of the top and the two sides, with no tunnelling, diffusion or count of equivalent paths. Where two fragments meet, a constant is per site, and is to be multiplied by both coverages. The adsorbate's atoms vibrate harmonically on a rigid slab, with imaginary modes and those under 50 cm⁻¹ raised to that, which understates the entropy of what is loosely bound.", "°C": [200, 300, 400], "forward": {"rev-vdW-DF2_zero_point_change_to_the_top_eV": -0.14, "rev-vdW-DF2_prefactor_over_the_top_at_300_°C_per_s": "4.3e+12", "log10_rate_constant_per_s": {"rev-vdW-DF2": [13.0, 13.1, 13.1], "r²SCAN+rVV10": [13.0, 13.1, 13.1], "optB88-vdW": [13.0, 13.1, 13.1], "RPBE": [12.7, 12.7, 12.7], "range": [0.3, 0.4, 0.4], "range_without_RPBE": [0.0, 0.0, 0.0]}}, "backward": {"rev-vdW-DF2_zero_point_change_to_the_top_eV": -0.09, "rev-vdW-DF2_prefactor_over_the_top_at_300_°C_per_s": "5.0e+12", "log10_rate_constant_per_s": {"rev-vdW-DF2": [-5.6, -2.2, 0.1], "r²SCAN+rVV10": [-5.3, -2.0, 0.3], "optB88-vdW": [-7.7, -4.0, -1.4], "RPBE": [-5.7, -2.5, -0.2], "range": [2.4, 2.0, 1.7], "range_without_RPBE": [2.4, 2.0, 1.7]}}, "from_the_gas": {"about": "Of an ideal gas that is trapped at every collision, and then either leaves or takes this step, on 15 sites a nm².", "collisions_per_site_and_s_at_10_Pa": [18000.0, 16000.0, 15000.0], "log10_chance_per_collision": {"rev-vdW-DF2": [0.0, 0.0, 0.0], "r²SCAN+rVV10": [0.0, 0.0, 0.0], "optB88-vdW": [0.0, 0.0, 0.0], "RPBE": [-0.8, -1.0, -1.1], "range": [0.8, 1.0, 1.1], "range_without_RPBE": [0.0, 0.0, 0.0]}}}, "in_rev-vdW-DF2": {"apart": {"HF*": "F to 1 Al", "F*": "F to 1 Al", "H*": "H to 1 Al"}, "along_the_path": {"before": {"eV_against_the_top_on_the_structures_mesh": -0.07, "parting_F1–H2_Å": 1.0, "bonded": "F to 1 Al"}, "top": {"eV_against_the_top_on_the_structures_mesh": 0.0, "parting_F1–H2_Å": 1.2, "bonded": "F to 1 Al"}, "after": {"eV_against_the_top_on_the_structures_mesh": -1.38, "parting_F1–H2_Å": 3.17, "bonded": "F to 1 Al; H to 1 Al and 1 Cu"}}, "at_the_top": {"bonds_to_the_slab_Å": {"F1–Al(s)": [1.89]}, "own_bonds_Å": {"F1–H2": 1.2}, "bader_charge_e": -0.51, "bader_charges_e": {"F1": -0.82, "H2": 0.3}, "work_function_eV": {"clean": 4.09, "with_it": 4.18}, "largest_move_of_a_slab_atom_Å": 0.17, "wavenumbers_cm-1": "862i 118 196 428 474 724", "structure_Å": "F1 0.00 0.00 1.52; H2 0.48 0.82 0.78; Al(s) -0.67 -1.13 0.16"}}, "notes": ["No barrier was sought between the gas and its adsorbed state."], "run_times": ["a search for a fragment's poses with the learned potential PET-MAD (117 atoms): 230 s on 16 vCPUs (AMD EPYC).", "a search for a step's saddles with the learned potential PET-MAD (117 atoms): 660 s on 16 vCPUs (Intel Xeon).", "rev-vdW-DF2 search for a saddle and its ends in our DFT code, with the learned potential PET-MAD choosing the steps (117 atoms): 2,520 s on 16 vCPUs (Intel Xeon).", "rev-vdW-DF2 relaxation of a slab in our DFT code (115 atoms): 109 s on 16 vCPUs (Intel Xeon).", "rev-vdW-DF2 single point on a slab in our DFT code, with a search for lower electronic states, 3 runs (115 to 117 atoms): 61 to 696 s each on 16 vCPUs (AMD EPYC, Intel Xeon).", "r²SCAN+rVV10 single point on a slab in our DFT code, with a search for lower electronic states, 2 runs (115 to 117 atoms): 171 to 537 s each on 16 vCPUs (AMD EPYC, Intel Xeon).", "optB88-vdW single point on a slab in our DFT code, with a search for lower electronic states, 2 runs (115 to 117 atoms): 122 to 266 s each on 16 vCPUs (Intel Xeon).", "RPBE single point on a slab in our DFT code, with a search for lower electronic states, 2 runs (115 to 117 atoms): 43 to 50 s each on 16 vCPUs (AMD EPYC).", "searches for saddles and their ends with a learned potential, and not DFT (117 atoms): 16 s on one shared H100.", "rev-vdW-DF2 force constants of an adsorbate by finite differences in our DFT code (117 atoms): 321 s on 16 vCPUs (AMD EPYC)."]}